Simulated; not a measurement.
{"property": "capture of carriers at a defect's level", "host": "SiGe, ordered as zinc blende (the real alloy is random)", "formula": "SiGe", "space_group": "F-43m", "defect": "an interstitial H", "symbol": "H_i", "level": "(+1/0)", "series": ["Capture at the levels of H_i in SiGe, ordered as zinc blende (the real alloy is random)", "Capture at the (+1/0) level of H_i in SiGe, ordered as zinc blende (the real alloy is random), alone and with a neighbouring defect", "Capture at the (+1/0) level of interstitials in SiGe, ordered as zinc blende (the real alloy is random)", "Capture at the (+1/0) level of interstitial H, in several hosts"], "method": "Every value is calculated by DFT, and not measured, in our plane-wave PAW DFT code. Each is under its method's name: the screened hybrid HSE06; DD-r²SCAN, which is r²SCAN with a share of 1/ε∞ = 0.081 of unscreened exact exchange; the middle-range hybrid HISS; or plain r²SCAN, whose gap is too narrow. The cell has 216 sites, on r²SCAN's lattice, with a shifted 2×2×2 k-mesh and smooth cutoffs centred on 480 eV (HSE06 and HISS) and 510 eV (DD-r²SCAN and r²SCAN). The defect's runs and the band edges take large frozen cores for Ge. Each charge's start came from a search of many sites, shapes and spins in r²SCAN and HSE06, on an earlier build. HSE06 relaxed those starts. To find two states that a downhill path joins, one charge's structure is then given the other charge and relaxed. Each method relaxed both states at those spins, and followed each along the line through the minima, with closed shells kept unpolarised. Lower electronic states were searched for at both minima's structures, and not at the other points. The points take a looser SCF tolerance than the default, which moved a test's energy by under 0.2 meV. Where the carrier leaves its orbital on the defect, the difference of the two curves is extended as a straight line. Levels have Kumagai and Oba's correction (Phys. Rev. B 89, 195205), and count from that method's own band edges. Cross-sections follow Alkauskas, Yan and Van de Walle (Phys. Rev. B 90, 075202), on each method's anharmonic curves. All take HSE06's electron–phonon coupling with the bands within 26 meV of the edge, uncorrected for the cell's charge, and a point charge's Sommerfeld factor at HSE06's harmonic mean mass. That analysis is by our own code. There is no spin–orbit coupling, dispersion term, vibrational entropy or narrowing of the gap by vibrations.", "lab_check": {"result": "This kind missed most of the marks that were set before it was compared with measurements. Only its levels passed. The figures are HSE06's, mostly for Si, Ge and GaN, and no gate oxide or silicon nitride was checked.", "levels": "Passed in HSE06 and DD-r²SCAN, and missed in the other two. 55 of 57 were found, and missed by 0.13 eV on average (10% of the gap), and by up to 0.67. DD-r²SCAN's missed by 0.13, HISS's by 0.18 and r²SCAN's by 0.28. Differences within a host missed by 0.14 eV, which is 90% of their mean size, though those over 0.2 eV had the right sign in 93% of pairs. The only three in oxides (Ga₂O₃ and ZnO) were all about 0.4 eV too shallow (34 to 71% of their depth). HSE06's gaps of GaN and AlN are 8% too narrow, and the other hybrids' 5 to 16% too wide. Oxides' gaps may be further off.", "relaxation_energies": "Missed. 20 were too large by 0.17 eV on average (53% of the measured mean), as an offset and not a factor, and the other hybrids' were larger still. In GaN about 0.07 eV of that comes from how the measured ones are defined. Changes within a host were good to 28%, and those over 0.1 eV had the right sign in 96% of pairs. Ten phonon energies were 37% too low, largely as they leave out the ions beyond the cell.", "light": "Missed. All 16 energies were too low, by 0.45 eV on average (17%; DD-r²SCAN's missed by 12% and HISS's by 11%) and by up to 1.3 in ZnO, though changes over 0.2 eV within a host all had the right sign. Ten widths in GaN were within 11% on average, but their order was unreliable.", "cross_sections": "Missed badly. 30 of 44 got a value. The 16 that release under three times their relaxation energy were off by a median factor of 10, and by up to 10⁵. The other 14 were off by a median factor of about 6,000, and by up to 10¹⁰ or more, nearly all too low, as were all 7 at attractive centres.", "barriers": "Missed. The cross-sections' own had a value for only 11, which missed by 0.02 eV on average, or as much as their size. Of the 16 classical barriers on the curves, 8 were under 0.1 eV, and the rest were 0.12 to 2.3 eV. So a high barrier or a small cross-section here doesn't show that the real capture is slow."}, "known_error": "A random sample, of 69 levels of 25 defects, was repeated in HSE06 in a cell about twice as large, at one k-point. In gaps over 2 eV the levels moved by 0.3% of the gap on average, the relaxation energies by 1.5% of their mean and the barriers by 5% of theirs. In narrower gaps those were 1.3%, 7% and 27%, the last mostly in a few cases. Cross-sections typically moved under twofold, but at worst by over 10⁵ (in Ge). By the later, fuller set of those repeats, about one in nine distances between the minima, and one in seven Huang–Rhys factors, moved by 10% or more. Searching 26 crossings in all coordinates changed their barriers by about 20% of their mean, and lowered 5 by over 0.1 eV. In a small cell, VASP's HSE06 repeated 172 sums of the two relaxation energies to 0.3% of their mean in the wider gaps, and to 0.5% in the narrower. In one more it ended in another electronic state, and was 55% higher. A barrier that rests on an extended curve is rough. Searching 61 defects again, with three times the random moves, found a lower state at 7 of their 183 stable charges (4%).", "definitions": "Q is the mass-weighted distance along the straight line from the higher charge's minimum (x = 0) to the lower's (x = 1). A charge's relaxation energy is its energy at the other's structure above its own minimum. Its phonon energy is from the cell's curvature along Q about that minimum, and its Huang–Rhys factor counts the phonons in its relaxation. A barrier on the curves is the least classical energy at which the two states meet, with the carrier at its band's edge. Tunnelling or a crossing off the line can make a real activation energy far lower, and a repulsive centre's field adds to it. Marcus's is (released − λ)²/4λ, for the mean relaxation energy λ, where the two are within twofold. A capture is inverted if it releases more than the final charge's relaxation energy. Light's energies are vertical ones, between the level and that band's edge. They're given where they lie in the gap and both charges keep the carrier on the defect, and don't show that it glows. A width is at half height, for a Gaussian. It takes one vibration along the line for all those in the cell, and so is narrower than they would give wherever soft and stiff ones both take part. A cross-section is for direct capture by many phonons alone, into one final structure, and is the coefficient over √(3kT/m), with the density-of-states mass. It leaves out capture through excited or hydrogen-like states, other vibrations, Auger capture and light, so a real one can be far larger. The carrier is taken to be in its band, though many oxides trap holes by themselves. A host's atom between the sites, with an empty site beside it, has sometimes just swung aside by about 1 Å, with its bonds whole. A small v is a vacancy.", "notes_with_values_in_HSE06_unless_they_name_another_method": ["Some of these results are doubtful; see the notes after them."], "band_gap_eV": {"HSE06": 1.09, "DD-r²SCAN": 1.1, "HISS": 1.35, "r²SCAN": 0.77}, "level_above_valence_band_eV": {"HSE06": 0.84, "DD-r²SCAN": 0.77, "HISS": 1.06, "r²SCAN": 0.57}, "distance_between_the_minima_u½Å": {"HSE06": 1.14, "DD-r²SCAN": 1.02, "HISS": 1.44, "r²SCAN": 0.84}, "longest_move_of_an_atom_Å": {"HSE06": 0.09, "DD-r²SCAN": 0.07, "HISS": 0.14, "r²SCAN": 0.04}, "states": [{"charge": 1, "net_spin_μB": 0, "structure_in_HSE06": "One H lies between the sites, with 1 Si at 1.56 Å and 1 Ge at 1.68 Å. Of the host's other atoms, these have drawn apart: Ge–Si from 2.40 to 3.24 Å.", "relaxation_energy_eV": {"HSE06": 0.08, "DD-r²SCAN": 0.07, "HISS": 0.12, "r²SCAN": 0.05}, "phonon_energy_meV": {"HSE06": 23, "DD-r²SCAN": 24, "HISS": 24, "r²SCAN": 25}, "Huang_Rhys_factor": {"HSE06": 3.3, "DD-r²SCAN": 2.9, "HISS": 5.1, "r²SCAN": 2.0}}, {"charge": 0, "net_spin_μB": 1, "structure_in_HSE06": "One H lies between the sites, with 1 Si at 1.56 Å and 1 Ge at 1.79 Å. Of the host's other atoms, these have drawn apart: Ge–Si from 2.40 to 3.34 Å.", "relaxation_energy_eV": {"HSE06": 0.06, "DD-r²SCAN": 0.06, "HISS": 0.08, "r²SCAN": 0.05}, "phonon_energy_meV": {"HSE06": 19, "DD-r²SCAN": 22, "HISS": 17, "r²SCAN": 23}, "Huang_Rhys_factor": {"HSE06": 3.1, "DD-r²SCAN": 2.8, "HISS": 4.6, "r²SCAN": 2.0}}], "electron_capture": {"reaction": "H_i(+1) + e⁻ → H_i(0)", "centre": "attractive", "energy_released_eV": {"HSE06": 0.25, "DD-r²SCAN": 0.33, "HISS": 0.29, "r²SCAN": 0.21}, "barrier_rests_on_an_extended_curve_in": "HSE06, DD-r²SCAN, HISS and r²SCAN", "barrier_on_the_curves_eV": {"HSE06": 0.27, "DD-r²SCAN": "0.4 to 0.9, by where the extension begins", "HISS": 0.32, "r²SCAN": 0.17}, "Marcus's_barrier_eV": {"HSE06": 0.13, "DD-r²SCAN": 0.28, "HISS": 0.09, "r²SCAN": 0.13}, "emitted_light_eV": {"HSE06": 0.19, "DD-r²SCAN": 0.27, "HISS": 0.22, "r²SCAN": 0.16}, "its_width_at_0_K_eV": {"HSE06": 0.07, "DD-r²SCAN": 0.08, "HISS": 0.08, "r²SCAN": 0.08}, "absorbed_light_that_frees_the_carrier_eV": {"HSE06": 0.33, "DD-r²SCAN": 0.4, "HISS": 0.42, "r²SCAN": 0.26}, "doubts_on_the_cross_section": "In HSE06 the capture releases over three times its relaxation energy, where one vibration gives far too little, and other routes usually take over. An attractive centre often captures much faster through its hydrogen-like states.", "direct_multiphonon_cross_section_at_300_K_cm²": {"HSE06": 2.9e-15, "HISS": 1.9e-15, "r²SCAN": 1.1e-14}, "its_range_among_the_hybrids_in_decades": 0.2, "in_HSE06": {"coupling_eV_per_u½Å": 0.045, "coupling_taken_at": "H_i(0)", "Sommerfeld_factor_at_300_K": 6.7, "coefficient_at_300_K_cm³_per_s": 5.9e-08, "cross_section_cm²": {"150 K": 1.1e-15, "450 K": 6.1e-15}, "its_activation_energy_near_300_K_eV": 0.05}}, "hole_capture": {"reaction": "H_i(0) + h⁺ → H_i(+1)", "centre": "neutral", "energy_released_eV": {"HSE06": 0.84, "DD-r²SCAN": 0.77, "HISS": 1.06, "r²SCAN": 0.57}, "barrier_rests_on_an_extended_curve_in": "HISS", "barrier_on_the_curves_eV": {"HSE06": 1.25, "DD-r²SCAN": 1.52, "HISS": 1.12, "r²SCAN": 1.14}, "Marcus's_barrier_eV": {"HSE06": 2.25, "DD-r²SCAN": 1.9, "HISS": 2.29, "r²SCAN": 1.37}, "emitted_light_eV": {"HSE06": 0.77, "DD-r²SCAN": 0.7, "HISS": 0.94, "r²SCAN": 0.51}, "its_width_at_0_K_eV": {"HSE06": 0.1, "DD-r²SCAN": 0.1, "HISS": 0.13, "r²SCAN": 0.09}, "absorbed_light_that_frees_the_carrier_eV": {"HSE06": 0.9, "DD-r²SCAN": 0.83, "HISS": 1.14, "r²SCAN": 0.61}, "doubts_on_the_cross_section": "In HSE06 the capture releases over three times its relaxation energy, where one vibration gives far too little, and other routes usually take over.", "direct_multiphonon_cross_section_at_300_K_cm²": {"HSE06": "under 1e-24", "DD-r²SCAN": "under 1e-24", "HISS": "under 1e-24", "r²SCAN": "under 1e-24"}, "in_HSE06": {"coupling_eV_per_u½Å": 0.0053, "coupling_taken_at": "H_i(+1)", "Sommerfeld_factor_at_300_K": 1.0}}, "agreement_between_methods": {"the_level_lies": {"in the gap's upper half": "HSE06, DD-r²SCAN, HISS and r²SCAN"}, "the_lower_barrier_on_the_curves_is": {"the electron's": "HSE06, HISS and r²SCAN"}, "the_electron's_capture_is": {"inverted": "HSE06, DD-r²SCAN, HISS and r²SCAN"}, "the_hole's_capture_is": {"inverted": "HSE06, DD-r²SCAN, HISS and r²SCAN"}, "range_of_λ_among_the_hybrids_as_percent_of_its_mean": 46}, "atoms_in_HSE06": {"orbital_that_takes_the_carrier": "By Löwdin's projections at x = 0.5 and one k-point, which can make like atoms differ, it has 34% on Ge1 (mostly p) and 20% on Si1 (mostly p), and 9% on the half of the atoms that is furthest from the defect.", "bonds_and_near_distances_that_change_most_Å_from_+1_to_0": ["Ge1–H1 1.680 → 1.787", "Ge1–Si2 2.383 → 2.352", "Ge1–Si4 2.383 → 2.352", "Ge1–Si3 2.383 → 2.352", "Ge6–Si4 2.400 → 2.382", "Ge5–Si3 2.400 → 2.382"], "columns": "atom | place at x = 0, in Å from the defect's middle | move to x = 1, in Å | moments at x = 0 and 1, in μB", "nearest_atoms": ["H1 | 0.00 0.00 0.00 | 0.01 -0.01 -0.01 | 0.00 0.03", "Si1 | 0.90 -0.90 -0.90 | 0.01 -0.01 -0.01 | 0.00 0.14", "Ge1 | -0.97 0.97 0.97 | -0.05 0.05 0.05 | 0.00 0.27", "Ge2 | 2.13 -2.13 0.73 | 0.01 -0.01 -0.02 | 0.00 0.01", "Ge3 | -0.73 -2.13 -2.13 | 0.02 -0.01 -0.01 | 0.00 0.01", "Ge4 | 2.13 0.73 -2.13 | 0.01 -0.02 -0.01 | 0.00 0.01", "Si2 | -2.16 -0.71 2.16 | 0.00 0.03 0.00 | 0.00 0.03", "Si3 | 0.71 2.16 2.16 | -0.03 0.00 0.00 | 0.00 0.03", "Si4 | -2.16 2.16 -0.71 | 0.00 0.00 0.03 | 0.00 0.03", "Ge5 | -0.72 3.52 3.52 | 0.01 0.01 0.01 | 0.00 0.02", "Ge6 | -3.52 3.52 0.72 | -0.01 0.01 -0.01 | 0.00 0.02"]}, "curves_in_HSE06": {"columns": "x | Q in u½Å | the cell's energy in eV above its own minimum, of H_i(+1) | of H_i(0). Brackets mark a point that the curve leaves out, as one charge's electrons are changing their state there or before it, and a dash one that wasn't obtained.", "points": ["-4.32 | -4.92 | 2.668 | –", "-3.42 | -3.89 | 1.456 | –", "-2.45 | -2.78 | 0.653 | (0.870)", "-1.32 | -1.51 | 0.167 | (0.341)", "0.00 | 0.00 | 0.000 | 0.057", "0.25 | 0.28 | 0.005 | 0.032", "0.50 | 0.57 | 0.020 | 0.014", "0.75 | 0.85 | 0.044 | 0.003", "1.00 | 1.14 | 0.076 | 0.000", "2.59 | 2.94 | 0.449 | 0.129", "4.45 | 5.07 | 1.188 | 0.582", "6.44 | 7.33 | 2.266 | 1.388", "8.56 | 9.74 | (3.700) | 2.587"]}, "host_crystal": {"primitive_cell_Å": ["2.7734 -2.7734 0.0000", "-2.7734 0.0000 -2.7734", "2.7734 2.7734 0.0000"], "supercell_matrix": [[3, 6, 3], [3, 0, 3], [3, 0, -3]], "nearest_image_Å": 16.6, "means_over_directions_in_HSE06": {"optical_permittivity": 12.37, "static_permittivity": 12.4}, "masses_of_one_band_and_valley_in_HSE06": {"electron": {"density_of_states": 0.33, "harmonic_mean": 0.26}, "hole": {"density_of_states": 0.46, "harmonic_mean": 0.16}}}, "notes_on_the_results": {"notes_with_values_in_HSE06_unless_they_name_another_method": ["This H_i(0) lies 0.03 eV above the lowest that was found at that charge. The level between the two charges' lowest states is at 0.81 eV from the valence band's edge.", "H_i(0) is never the lowest charge (a negative U), by at least 0.31 eV: +1 and -1 are equal at 0.50 eV from the valence band's edge."]}, "run_times": ["HSE06 relaxation and search for lower electronic states in our DFT code, 3 runs (217 atoms): 43 to 63 s each on one H200.", "HSE06 in our DFT code: both charges' relaxations, the points of both curves, and the searches for lower electronic states (217 atoms): 495 s on one H200.", "HSE06 relaxation of the perfect supercell, and band edges in the primitive cell, in our DFT code (216 atoms): 21 s on one H200.", "HSE06 electron–phonon couplings with the band edges in our DFT code (217 atoms): 500 s on one H200.", "DD-r²SCAN in our DFT code: both charges' relaxations, the points of both curves, and the searches for lower electronic states (217 atoms): 647 s on one H200.", "DD-r²SCAN relaxation of the perfect supercell, and band edges in the primitive cell, in our DFT code (216 atoms): 23 s on one H200.", "HISS in our DFT code: both charges' relaxations, the points of both curves, and the searches for lower electronic states (217 atoms): 556 s on one H200.", "HISS relaxation of the perfect supercell, and band edges in the primitive cell, in our DFT code (216 atoms): 36 s on one H200.", "r²SCAN in our DFT code: both charges' relaxations, the points of both curves, and the searches for lower electronic states (217 atoms): 2,264 s on 32 vCPUs (AMD EPYC).", "r²SCAN relaxation of the perfect supercell, and band edges in the primitive cell, in our DFT code (216 atoms): 63 s on 32 vCPUs (AMD EPYC)."]}